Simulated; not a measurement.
{"formula": "Mg2InVO6", "space_group": "R3", "property": "refractive index and optical absorption", "method": {"name": "r²SCAN by independent particles, moved to HSE06's gap, without excitons, local fields, phonons or spin–orbit coupling", "program": "dft", "known_error": "In our tests on 54 crystals with direct gaps over 1.2 eV, it missed the refractive index measured below the gap by 3% on average, while Abbe numbers were about a quarter too high, and absorption near the edge was often only half the measured."}, "notes": ["The onsets share the error of HSE06's gap. In our tests on 25 oxides of early transition metals to which it gave 2 to 4 eV, HSE06 missed the measured gap, mostly an edge of absorption, by 0.4 eV on average, and was usually too wide.", "Coordinates of k are in the reciprocal axes of the conventional cell.", "The remaining notes are on the crystal's structure and ground state.", "In our tests on thirteen oxides of pentavalent V, the gap in r²SCAN was from 13% narrower than the measured one to 30% wider, and more often wider."], "values": {"refractive_index_at_long_wavelengths": 2.19, "electronic_permittivity": 4.81, "refractive_index_at_589_nm": 2.31, "refractive_index_at_589_nm_by_polarisation": {"across c": 2.35, "along c": 2.23}, "birefringence_at_long_wavelengths": 0.1, "birefringence_at_589_nm": 0.122, "abbe_number": 13, "onset_of_direct_absorption_at_1_per_μm_eV": 3.35, "onset_above_band_gap_eV": 0.06, "onset_of_direct_absorption_at_10_per_μm_eV": 3.64, "direct_absorption_at_589_nm_per_μm": 0, "efficiency_of_an_ideal_solar_cell_0.5_μm_thick_by_direct_absorption_percent": 1.9}, "structure": {"cell": {"a": 5.16, "c": 13.819}, "sites": [["Mg", "3a", 0, 0, 0], ["Mg", "3a", 0, 0, 0.4955], ["In", "3a", 0, 0, 0.7158], ["V", "3a", 0, 0, 0.2069], ["O", "9b", 0.0104, 0.3711, 0.9304], ["O", "9b", 0.0117, 0.7209, 0.1054]], "relaxed_in": "r²SCAN", "starting_structure": "a calculated one from the Alexandria database"}, "ground_state": {"method": "r²SCAN", "program": "dft", "energy_above_hull_meV_per_atom": 102, "magnetic_order": "none"}, "notes_on_the_results": {"notes": ["Every transition is moved up by 1.10 eV, which makes the least direct gap 3.34 eV, as in HSE06. The band gap in HSE06 is 3.29 eV, and without phonons nothing is absorbed between the two.", "The transition across r²SCAN's least direct gap, at a point near k = (0, 0, 1.29), is weak: its Kane energy 2|p|²/m is 0.28 eV, as a mean over polarisations (0.41 across c and 0.00 along c). No transition at that point up to 3.0 eV higher has a mean Kane energy of 1 eV.", "Some polarisation reaches 1 per μm at 3.34 eV, and at 3.54 eV all of them do, a spread of 0.19 eV. By axis, it is first reached at 3.34 eV across c and 3.54 eV along c.", "Up to 10 eV, the mean ε₂, smoothed by 0.1 eV, has peaks of 6.5 at 4.6 eV and 6.5 at 7.1 eV."]}, "run_times": {"this_property": ["HSE06 single point with band energies (10 atoms, 98 k-points, bands at 5 k-points): 22 s on 16 vCPUs (AMD EPYC).", "r²SCAN single point with independent-particle optics (10 atoms, 196 k-points, 72 bands, k·p interpolation between the k-points): 35 s on 4 vCPUs (AMD EPYC).", "r²SCAN single point with independent-particle optics (10 atoms, 196 k-points, 1 k-point for the optics, 19 empty bands): 14 s on 4 vCPUs (AMD EPYC).", "Together these used 9.1 vCPU-minutes."]}}